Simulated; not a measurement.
{"step": "CH3CH2CH2CH2* → CH3CH2CHCH2* + H*", "face": "Ir(111)", "about": "Part of a network of reactions for the thermal atomic layer deposition of Ir on itself. The slab was cut from the crystal at rev-vdW-DF2's lattice (a = 3.859 Å), and is 11.1 Å thick, with its lowest 67% of atoms held. In rev-vdW-DF2's tests of this slab with Cl, CO and an adatom, a finer k-mesh than the energies' moved an energy of adsorption by up to 0.02 eV (1.0%), a wider cell (where the site was the same) by 0.05 eV (2.3%), and more held layers by 0.06 eV (2.9%), where the percentages are of those energies' mean size.", "method": "Plane-wave PAW DFT in our DFT code. rev-vdW-DF2 made the structures and vibrations, from starts that learned potentials proposed, and r²SCAN+rVV10, optB88-vdW and RPBE are single points on those structures. optB88-vdW is close kin to rev-vdW-DF2, so their agreement shows little, and RPBE has no dispersion, so it binds large fragments too weakly. A star marks what is adsorbed. Each fragment is alone in its cell on a clean face, where a film that grows is crowded and rough. Energies are electronic, with no zero-point energy unless they say so. The slab is Ir96, with its lowest 64 atoms held, in a cell of 1.03 nm² by 30 Å, with a dipole correction. Its k-mesh is 2×2 shifted for structures and 3×3 shifted for energies, which are extrapolated from a Gaussian smearing of 0.2 eV. Each energy had a search for lower electronic states. rev-vdW-DF2's also tested for a magnet, and the other methods have spin only where it found one. Wavenumbers are with the slab held still, so by the reduced mass the stretch of a bond to one of its atoms is too low, by up to about half where that atom is much the lighter. Reactants and products are each at their lowest found, and apart, from runs that aren't among those timed here. Atoms count as bonded within 1.22 times the sum of their covalent radii plus 0.1 Å, and hollows of different stacking aren't told apart.", "search": "The learned potential PET-MAD began 18 scans and 40 guesses with the bonds half made, and refined the lowest, which it also tried at 24 other places. Another learned potential climbed from 32 copies of the lowest tops. DFT tried 4 of the lowest paths, and a lower one may exist. Moves between sites and conformers are taken to be faster than the step. One calculator jumped between all these structures, which is the likely cause of any warning on its trajectory's energy.", "known_errors": ["Against 15 barriers of small molecules on Ru, Rh, Ir and NiAl, derived from measurements (three are those of functionals that match molecular beams, one of them RPBE), the mean absolute error was 0.41 eV (46% of the mean size) in rev-vdW-DF2, 0.50 (55%) in r²SCAN+rVV10, 0.35 (39%) in optB88-vdW and 0.16 (18%) in RPBE. On average rev-vdW-DF2 put the 7 from the gas 0.56 eV (77%) too low, the 5 splittings on the surface 0.29 eV (31%) too low and the 3 recombinations 0.28 eV (22%) too high. In rev-vdW-DF2, 29 differences between them of over 0.2 eV (0.87 on average) were 58% off, and 86% had the right sign. So rev-vdW-DF2 missed our pass mark (0.2 eV and 25%, with differences under 50% off and 85% right in sign). RPBE met it. Trends between faces are barely tested. No measured case had a halogen, a precursor or a large ligand, or was on Mo or a silicide.", "A random 162 steps were searched again on PET-MAD alone, about three times as hard and from another seed. In rev-vdW-DF2 its top was over 0.1 eV lower (about 14% of a typical barrier) in 24, and that much higher in 11. Only 10 of the lower ones were converged saddles that lead to the products, and those were at most 0.5 eV lower.", "As a test of the program alone, VASP made r²SCAN+rVV10 single points on the same structures for 1099 steps of smaller fragments without spin. Its barriers differed from our DFT code's by a mean 0.004 eV (0.6% of their mean size), and by at most 0.03."], "outcome": "The top is a saddle that was converged on DFT's forces, with a negative curvature along its mode. DFT relaxations from its two sides gave the structures before and after it. Those could stop at 0.05 eV/Å, so either may be a shelf and no true minimum.", "top_above_the_reactants_eV": {"rev-vdW-DF2": 0.43, "r²SCAN+rVV10": 0.39, "optB88-vdW": 0.52, "RPBE": 0.58, "range": "0.19 eV, 40% of their mean size (0.13 eV without RPBE)"}, "reaction_energy_eV": {"rev-vdW-DF2": -0.25, "r²SCAN+rVV10": -0.3, "optB88-vdW": -0.2, "RPBE": -0.2, "range": "0.10 eV, 42% of their mean size (0.10 eV without RPBE)", "signs": "agree"}, "rates": {"about": "By transition-state theory, at kT/h over the highest in free energy of the top and the two sides, with no tunnelling, diffusion or count of equivalent paths. Where two fragments meet, a constant is per site, and is to be multiplied by both coverages. The adsorbate's atoms vibrate harmonically on a rigid slab, with imaginary modes and those under 50 cm⁻¹ raised to that, which understates the entropy of what is loosely bound.", "°C": [200, 300, 400], "forward": {"rev-vdW-DF2_zero_point_change_to_the_top_eV": -0.1, "rev-vdW-DF2_prefactor_over_the_top_at_300_°C_per_s": "5.3e+12", "log10_rate_constant_per_s": {"rev-vdW-DF2": [9.1, 9.8, 10.3], "r²SCAN+rVV10": [9.5, 10.1, 10.6], "optB88-vdW": [8.2, 9.0, 9.6], "RPBE": [7.6, 8.5, 9.2], "range": [1.9, 1.6, 1.4], "range_without_RPBE": [1.3, 1.1, 1.0]}}, "backward": {"rev-vdW-DF2_zero_point_change_to_the_top_eV": -0.02, "rev-vdW-DF2_prefactor_over_the_top_at_300_°C_per_s": "5.4e+12", "log10_rate_constant_per_s": {"rev-vdW-DF2": [5.6, 6.9, 7.8], "r²SCAN+rVV10": [5.6, 6.8, 7.7], "optB88-vdW": [5.3, 6.6, 7.5], "RPBE": [4.6, 6.1, 7.1], "range": [1.0, 0.8, 0.7], "range_without_RPBE": [0.3, 0.3, 0.3]}}}, "in_rev-vdW-DF2": {"apart": {"CH3CH2CH2CH2*": "C to 1 Ir", "CH3CH2CHCH2*": "C to 1 Ir (×2)", "H*": "H to 1 Ir"}, "along_the_path": {"before": {"eV_against_the_top_on_the_structures_mesh": -0.44, "parting_C4–H6_Å": 1.12, "bonded": "C to 1 Ir"}, "top": {"eV_against_the_top_on_the_structures_mesh": 0.0, "parting_C4–H6_Å": 1.51, "bonded": "C to 1 Ir (×2); H to 1 Ir"}, "after": {"eV_against_the_top_on_the_structures_mesh": -0.56, "parting_C4–H6_Å": 2.67, "bonded": "C to 1 Ir (×2); H to 3 Ir"}}, "at_the_top": {"bonds_to_the_slab_Å": {"C1–Ir(s)": [2.11], "C4–Ir(s)": [2.39], "H6–Ir(s)": [1.62]}, "own_bonds_Å": {"C1–C4": 1.51, "C4–C7": 1.52, "C7–C10": 1.52}, "bader_charge_e": 0.03, "bader_charges_e": {"C1": -0.1, "C4": -0.07, "C7": 0.05, "C10": 0.01}, "work_function_eV": {"clean": 5.75, "with_it": 4.81}, "d_band_centre_of_the_bonded_atoms_when_clean_eV": -2.13, "largest_move_of_a_slab_atom_Å": 0.17, "wavenumbers_cm-1": "709i 47 91 117 145 159 225 302 363 431 477 568 680 755 838 974 1007 1017 1059 1076 1132 1169 1239 1260 1319 1358 1388 1393 1421 1431 2103 2844 2860 2910 2928 2937 2965 3002 3014", "structure_Å": "C1 0.00 0.00 2.15; H2 -0.35 0.98 2.51; H3 -0.59 -0.80 2.62; C4 1.47 -0.20 2.44; H5 1.87 0.66 2.99; H6 2.77 -0.04 1.69; C7 1.77 -1.51 3.16; H8 1.20 -1.45 4.11; H9 1.32 -2.34 2.59; C10 3.23 -1.81 3.45; H11 3.33 -2.69 4.10; H12 3.73 -0.96 3.95; H13 3.79 -2.02 2.52; Ir(s) -0.49 -0.10 0.10; Ir(s) 2.21 -0.11 0.17"}}, "run_times": ["a search for a fragment's poses with the learned potential PET-MAD (109 atoms): 296 s on 16 vCPUs (AMD EPYC).", "a search for a step's saddles with the learned potential PET-MAD (109 atoms): 1,228 s on 16 vCPUs (AMD EPYC).", "rev-vdW-DF2 search for a saddle and its ends in our DFT code, with the learned potential PET-MAD choosing the steps, 2 runs (109 atoms): 720 to 1,294 s each on 16 vCPUs (AMD EPYC).", "rev-vdW-DF2 relaxation of a slab in our DFT code (96 atoms): 58 s on 16 vCPUs (AMD EPYC).", "rev-vdW-DF2 single point on a slab in our DFT code, with a search for lower electronic states, 3 runs (96 to 109 atoms): 37 to 907 s each on 16 vCPUs (AMD EPYC).", "r²SCAN+rVV10 single point on a slab in our DFT code, with a search for lower electronic states, 2 runs (96 to 109 atoms): 276 to 732 s each on 16 vCPUs (AMD EPYC, Intel Xeon).", "optB88-vdW single point on a slab in our DFT code, with a search for lower electronic states, 2 runs (96 to 109 atoms): 70 to 95 s each on 16 vCPUs (AMD EPYC).", "RPBE single point on a slab in our DFT code, with a search for lower electronic states, 2 runs (96 to 109 atoms): 52 to 73 s each on 16 vCPUs (AMD EPYC).", "searches for saddles and their ends with a learned potential, and not DFT (109 atoms): 29 s on one shared H100.", "rev-vdW-DF2 force constants of an adsorbate by finite differences in our DFT code, 3 runs (109 atoms): 537 to 720 s each on 16 vCPUs (AMD EPYC)."]}